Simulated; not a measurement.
{"formula": "Sb4PTe7", "space_group": "P-3m1", "property": "plasma frequency and Fermi velocity", "method": {"name": "r²SCAN+rVV10", "program": "The DFT code and BoltzTraP2 26.3.1", "known_error": "In our tests on 28 metals, its plasma frequencies missed the measured ones by 13% in the median and were mostly too high, most of all in the magnets Fe and FeSn, at 1.7 and 2.6 times the measured."}, "notes": ["BoltzTraP2 interpolated the bands from 1117 irreducible k-points. The sums over the Fermi surface are at 300 K, without spin–orbit coupling. The plasma frequency is Drude's, unscreened. All electrons are taken to have one mean free path λ, which isn't calculated. Correlations that make electrons heavier are left out."], "values": {"plasma_frequency_eV": 2.0, "rms_fermi_velocity_1e5_m_per_s": 3.56, "resistivity_times_mean_free_path_1e-16_ohm_m2": 49.2, "lowest_plasma_frequency_eV": 1.29, "highest_plasma_frequency_eV": 2.27, "resistivity_times_mean_free_path_along_best_axis_1e-16_ohm_m2": 40.5, "resistivity_times_mean_free_path_along_worst_axis_1e-16_ohm_m2": 86.3}, "structure": {"cell": {"a": 4.299, "c": 23.227}, "sites": [["Sb", "2d", "1/3", "2/3", 0.1465], ["Sb", "2d", "1/3", "2/3", 0.4154], ["P", "1a", 0, 0, 0], ["Te", "1b", 0, 0, 0.5], ["Te", "2c", 0, 0, 0.2185], ["Te", "2d", "1/3", "2/3", 0.6576], ["Te", "2d", "1/3", "2/3", 0.936]], "relaxed_in": "r²SCAN+rVV10", "starting_structure": "a calculated one from the Alexandria database"}, "ground_state": {"method": "r²SCAN+rVV10", "program": "dft", "energy_above_hull_meV_per_atom": 90, "magnetic_order": "none"}, "notes_on_the_results": {"notes": ["The plasma frequency is 2.27 eV in the ab plane and 1.29 along c, with a root mean square of 2.00. On their own k-mesh, these sums have 0.37 states per eV and atom at the Fermi level.", "The resistivity times λ is 40.5 × 10⁻¹⁶ Ω m² in the ab plane and 86.3 along c, with a harmonic mean of 49.2."]}, "run_times": {"this_property": ["r²SCAN+rVV10 single point with band energies, 9 runs (12 atoms, 162 k-points): from 12 s (bands at 32 k-points) to 58 s (bands at 1,117 k-points) on 16 vCPUs (Intel Xeon), summing to 5.6 min.", "BoltzTraP2, band interpolation and Boltzmann transport, 5 runs (12 atoms, 6 bands): from 2 s (32 irreducible k-points) to 9 s (1,117 irreducible k-points) on 4 vCPUs (AMD EPYC), summing to 19 s.", "Together these used 91 vCPU-minutes."]}}